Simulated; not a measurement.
{"series": "The residual resistivity of amorphous Mo–Si–C with Mo:Si about 4:1", "what_changes": "the share of C", "about": "These values are gathered from the members' own records, and the series may have further members that aren't given here. A pair of members is compared in the methods that have both. The methods disagree on it if two put it in opposite orders, each by more than any stated margin, and it's otherwise too close to tell if one is within that margin. Signs are counted likewise. A percentage is null where the mean size is within the margin. Agreement between methods doesn't show that they're right.", "quantities": [{"quantity": "the residual resistivity, in µΩ·cm", "methods_and_checks": ["The Kubo–Greenwood formula on plane-wave DFT in VASP, with our own extrapolation from an added scattering rate η to none, in three glasses of about 140 atoms that a learned potential quenched, with their atoms at rest after relaxations by a learned potential and then PBEsol. The cells' scatter leaves a value unsure by several per cent or more, in all the methods alike, so close members' order is unsure. We haven't tested the size of the glass's cell, or the speed of its quench. This method missed its lab check on glasses. r²SCAN (or PBEsol, for one with moments) was off by a factor of 1.5 on average, where our limit for passing is 1.35, against the measured resistivities of 14 amorphous alloys of transition metals with Si, Al or N. It was too low for 12 of them, and sevenfold too low for the richest in Si. It also put two of Ti with Si in the wrong order, among three pairs that differ only in composition. All were of two elements, only one had N, and none had Cu, Ru, Rh, Ir, B, C, O or two transition metals."], "members": [{"member": "25.0 at.% C", "note": "Up to 2 of a cell's light atoms ended within 1.6 Å of another, and so are bonded to each other.", "r²SCAN": 163.0, "PBEsol": 156.0, "LDA": 155.0}, {"member": "40.0 at.% C", "note": "Up to 23 of a cell's light atoms ended within 1.6 Å of another, and so are bonded to each other.", "r²SCAN": 189.0, "PBEsol": 183.0, "LDA": 182.0}], "agreement": {"margin": 10.0, "all methods": {"on_each_member's_sign": {"agree": 2, "disagree": 0}, "on_each_pair's_order": {"agree": 1, "disagree": 0}}, "PBEsol against r²SCAN": {"on_each_member's_sign": {"agree": 2, "disagree": 0}, "on_each_pair's_order": {"agree": 1, "disagree": 0}, "mean_difference": -6.5, "mean_absolute_difference_as_percent_of_the_mean_size": 3.7, "mean_absolute_difference_in_changes_between_members_as_percent_of_their_mean_size": 3.8}, "LDA against r²SCAN": {"on_each_member's_sign": {"agree": 2, "disagree": 0}, "on_each_pair's_order": {"agree": 1, "disagree": 0}, "mean_difference": -7.5, "mean_absolute_difference_as_percent_of_the_mean_size": 4.3, "mean_absolute_difference_in_changes_between_members_as_percent_of_their_mean_size": 3.8}}}]}